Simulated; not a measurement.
{"formula": "NpTe3", "space_group": "Cmcm", "property": "Bader charges", "method": {"name": "r²SCAN+rVV10, with Bader's analysis of the density", "program": "our DFT code", "known_error": "In our tests on over 100 crystals, our DFT code's and VASP's mean charges of an element differed by 0.01 e in the median, and by about 0.3 e at most, in perchlorates, where our DFT code's match a calculation with all the electrons."}, "notes": ["Sites are numbered by element in the order of the structure's list, and are given only where an element's atoms differ by 0.05 e or more.", "A Bader charge is not an oxidation state: in a salt it's usually smaller, and in an alloy it also counts how the atoms share the space.", "Our own script averages the atoms' charges, and gives any maximum of the density on a bond between two like atoms of a non-metal or metalloid to those atoms.", "Electrons between the atoms, as in an electride, count as an atom's unless the density has a maximum there.", "The values leave out spin–orbit coupling.", "The remaining notes are on the crystal's structure and ground state.", "A partly filled 5f shell has several states in r²SCAN, and a calculation can end in one that is up to 0.1 eV per atom above the lowest, with another gap and another ranking of the magnetic orders. In our tests, r²SCAN's volumes for metals with moments on uranium, plutonium or americium ran from 6% too small to 15% too large.", "The ground state's moments on neptunium are the spins alone, without the orbital moments that spin–orbit coupling brings. The real moments on neptunium, and their order, may be quite different, and in many such metals they vanish.", "DFT can miss strong correlation in the 5f bands of neptunium, so the real states at the Fermi level may be quite different.", "r²SCAN+rVV10 can give a metal moments that are too large, or that the real one lacks, and can choose the wrong order."], "caution": "The crystal's structure or ground state is in some doubt; see the notes after the results.", "values": {"mean_charges_e": {"Np": 1.6, "Te": -0.53}, "charges_of_unlike_sites_e": {"Te1": -1.06, "Te2": -0.27, "Te3": -0.27}, "mean_basin_volumes_Å3": {"Np": 22.2, "Te": 33.7}}, "structure": {"cell": {"a": 4.352, "b": 25.942, "c": 4.372}, "sites": [["Np", "4c", 0, 0.1695, 0.25], ["Te", "4c", 0, 0.2956, 0.25], ["Te", "4c", 0, 0.5718, 0.25], ["Te", "4c", 0, 0.9271, 0.25]], "relaxed_in": "r²SCAN+rVV10", "starting_structure": "a calculated one from the Materials Project"}, "ground_state": {"method": "r²SCAN+rVV10", "program": "our DFT code", "energy_above_hull_meV_per_atom": 0, "magnetic_order": "antiferromagnetic", "kind_of_order_is_decided_in_this_method": false}, "notes_on_the_results": {"notes": ["The remaining notes are on the crystal's structure and ground state.", "Spin–orbit coupling takes the ground state's density of states at the Fermi level from 0.28 to 0.36 per eV per atom.", "Its orders lie further apart than couplings of spins could put them, mostly by their fillings of the 5f orbitals, so the order is in doubt."]}, "run_times": {"this_property": ["Our DFT code, r²SCAN+rVV10 single point with Bader charges, with its SCF unconverged (16 atoms, 192 k-points, spin-polarised): 6.4 min on 16 vCPUs (AMD EPYC).", "Our DFT code, r²SCAN+rVV10 single point with Bader charges (16 atoms, 192 k-points, spin-polarised): 15 min on 32 vCPUs (AMD EPYC).", "Together these used 9.6 vCPU-hours."]}}